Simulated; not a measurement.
{"formula": "CePdP", "space_group": "P6_3/mmc", "property": "phonon spectrum", "method": {"name": "harmonic phonons by finite displacements in r²SCAN", "program": "The DFT code for the forces and phonopy 4.13 for the interpolation, with our own scripts for the force constants and sums", "known_error": "Our tests against measurement had no spectrum whose electrons changed their state."}, "notes": ["The remaining notes are on the crystal's structure and ground state.", "r²SCAN leaves the 4f electron of trivalent Ce at the Fermi level, which can make an insulator a metal. A partly filled 4f shell has several states in r²SCAN, and a calculation can end in one that is up to 0.1 eV per atom above the lowest.", "r²SCAN can give a metal moments that are too large, or that the real one lacks, and can choose the wrong order."], "caution": "Some of these results are doubtful; see the notes after them.", "values": {"has_imaginary_modes": null, "highest_frequency_cm-1": null, "mean_frequency_cm-1": null, "zero_point_energy_meV_per_atom": null, "vibrational_entropy_J_per_K_mol_atoms": null, "isochoric_heat_capacity_J_per_K_mol_atoms": null}, "structure": {"cell": {"a": 4.249, "c": 7.847}, "sites": [["Ce", "2a", 0, 0, 0], ["Pd", "2c", "1/3", "2/3", 0.25], ["P", "2d", "1/3", "2/3", 0.75]], "relaxed_in": "r²SCAN", "starting_structure": "a calculated one from the Materials Project"}, "ground_state": {"method": "r²SCAN", "program": "dft", "energy_above_hull_meV_per_atom": 0, "magnetic_order": "ferromagnetic", "kind_of_order_is_decided_in_this_method": false}, "notes_on_the_results": {"notes": ["The spectrum isn't settled, since shifts of the atoms by about 0.003 Å changed the energy or the moments by more than harmonic forces allow.", "So the following numbers, which the forces give all the same, don't count as values. They may be far off, and show neither that the crystal is stable nor that it would distort. They were found by frozen waves at 4 distinct wavevectors, interpolated by phonopy from a superlattice that is at least 8 Å across. The lowest mode is 138i cm⁻¹ at M.", "At Γ the optical modes are at 69, 78, 84 (×2), 89 (×2), 117 (×2), 145, 161, 174, 274 (×2) and 283 (×2) cm⁻¹. The whole spectrum's top is 330 cm⁻¹.", "On the zone's boundary, where a wave doubles the cell, the lowest mode at each point is 138i cm⁻¹ at M, 67i cm⁻¹ at L and 48 cm⁻¹ at A.", "With every imaginary mode, which is 5.1% of all, taken as a real one of the same size, the sums over the zone give a mean frequency of 150 cm⁻¹, a zero-point energy of 27.8 meV per atom, and at 298 K an entropy of 37.9 and a heat capacity of 23.6 J/(K·mol of atoms). The lowest gap in the spectrum runs from 190 to 274 cm⁻¹.", "The remaining notes are on the crystal's structure and ground state.", "The magnetic order is undecided, since the lowest states are too close to rank with confidence."]}, "run_times": {"this_property": ["r²SCAN single point (6 atoms, 1,152 k-points, spin-polarised): 1.9 min on 4 vCPUs (AMD EPYC).", "r²SCAN single point, 14 runs (spin-polarised): from 8.7 min (6 atoms, 1,152 k-points) to 36 min (12 atoms, 576 k-points) on 16 vCPUs, summing to 4.7 h.", "r²SCAN single point (12 atoms, 576 k-points, spin-polarised): 17 min on 32 vCPUs (Intel Xeon).", "phonopy, phonon spectrum and thermal properties from given force constants (6 atoms): 1 s on 4 vCPUs (Intel Xeon).", "Together these used 85 vCPU-hours."]}}